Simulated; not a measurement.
{"formula": "Sr5FeTi4O15", "space_group": "C2/m", "property": "orbital make-up of the electronic states", "method": {"name": "r²SCAN+U (U = 2.5 eV on Fe and 1.4 eV on Ti), with Löwdin's projections of the states", "program": "our DFT code", "known_error": "In our tests on eleven compounds of Cr to Ni, VASP's U, which acts on other orbitals than our DFT code's, gave the d states 1 to 9 points more of the valence edge, in one made the lowest empty state another band's, and moved the d states' centre up by up to 0.4 eV and the anion's p down by up to 0.6 in the five where those were compared, while another choice of orbitals often changes a share by 10 to 60% of itself."}, "notes": ["Our DFT code projects the states on free atoms' orbitals, made orthogonal by Löwdin's method, and our own script averages over energy, so counts and shares are approximate.", "A shell's centre is the mean energy of the middle 80% of its filled states, over all its element's atoms, and its marks are the means around their 10% and 90% points. Its count includes its share of the bonds, so a formally empty shell has one too.", "What a shell has below the lowest energy that is counted, as in the 2s bands of N, O and F, is left out, so its count can be short.", "Energies are from the valence-band top, and states are counted down to −12 eV. A shell may have gaps between its marks, so its centre is a mean and needn't be a level. Weight in a distant band can pull a mark far out, and the centre too.", "The U lowers the filled states of the shell that it acts on and raises the empty ones, so these figures depend on its size.", "The shares of the highest filled and the lowest empty state are means over any states that are degenerate with them. Those within 0.3 eV can differ, since a flatter band nearby can outweigh that state.", "The rest of the states lies in shells that aren't named, such as most elements' outer s, or in no orbital, as between the atoms. Most metals' empty p shells aren't projected on, so their neighbours' counts and shares take in part of that weight.", "The empty d shell of Sr is projected on for the shares, and not for the counts.", "The d shell of Sr is wide enough to take in part of the neighbours' states, so its weight in the filled states can be too high.", "The remaining notes are on the crystal's structure and ground state.", "In our tests on oxides, the gap in r²SCAN with a U missed measured ones by 0.5 eV on average, and was about as often too wide as too narrow.", "r²SCAN+U can choose the wrong magnetic order, or give one to a crystal that really has none."], "caution": "The crystal's structure or ground state is in some doubt; see the notes after the results.", "structure": {"cell": {"a": 16.477, "b": 5.535, "c": 6.76, "beta": 105.37}, "sites": [["Sr", "2a", 0, 0, 0], ["Sr", "4i", 0.1983, 0, 0.7963], ["Sr", "4i", 0.4014, 0, 0.5997], ["Fe", "2c", 0, 0, 0.5], ["Ti", "4i", 0.2012, 0, 0.296], ["Ti", "4i", 0.4018, 0, 0.1021], ["O", "2b", 0, 0.5, 0], ["O", "4f", 0.25, 0.25, 0.5], ["O", "4i", 0.0949, 0, 0.4053], ["O", "4i", 0.297, 0, 0.1944], ["O", "8j", 0.0518, 0.2528, 0.703], ["O", "8j", 0.1486, 0.2497, 0.1041]], "relaxed_in": "r²SCAN+U (U = 2.5 eV on Fe and 1.4 eV on Ti)", "starting_structure": "a calculated one from the Alexandria database"}, "values": {"filled_shells": {"Fe 3d": {"electrons_per_atom": 5.6, "centre_eV": -5.67, "lower_mark_eV": -6.7, "upper_mark_eV": -2.0}, "Ti 3d": {"electrons_per_atom": 1.9, "centre_eV": -3.41, "lower_mark_eV": -4.5, "upper_mark_eV": -1.7}, "O 2p": {"electrons_per_atom": 5.1, "centre_eV": -2.35, "lower_mark_eV": -4.3, "upper_mark_eV": -0.7}}, "shares_within_0.3_eV_of_the_valence_band_top_percent": {"O 2p": 90, "Fe 3d": 5, "Ti 3d": 2, "Sr 4d": 1, "the rest": 2}, "shares_within_0.3_eV_of_the_conduction_band_bottom_percent": {"O 2p": 59, "Fe 3d": 28, "Ti 3d": 7, "the rest": 6}, "shares_of_the_highest_filled_state_percent": {"O 2p": 99, "the rest": 1}, "shares_of_the_lowest_empty_state_percent": {"O 2p": 56, "Fe 3d": 28, "Ti 3d": 9, "the rest": 7}}, "ground_state": {"method": "r²SCAN+U", "program": "our DFT code", "energy_above_hull_meV_per_atom": 17, "magnetic_order": "antiferromagnetic"}, "notes_on_the_results": {"notes": ["The remaining notes are on the crystal's structure and ground state.", "The electrons with a U may settle in several states, and this is the lowest that a search found in this cell."]}, "run_times": {"this_property": ["Our DFT code, r²SCAN+U single point with density of states, 2 runs (50 atoms, 60 k-points, 378-point k-mesh for the density of states, spin-polarised): 11 min each on 16 vCPUs (AMD EPYC).", "Of these, the runs added for the analysis of the shells (methods run: r²SCAN+U) used 3.0 vCPU-hours.", "Of these, the runs added for the analysis of the band edges (methods run: r²SCAN+U) used 3.0 vCPU-hours.", "A calculation may also rest on runs that weren't added for it."]}}